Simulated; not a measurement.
{"material": "amorphous Ga₀.₆Hf₀.₄O₁.₇ on Si", "family": "amorphous insulators on silicon, germanium and other cubic channels", "design": {"channel": "Si", "host": "Ga", "guest": "Hf", "share": 0.4, "nitrogen": 0}, "what": "one cell of amorphous Ga₀.₆Hf₀.₄O₁.₇", "formula": "Ga24Hf16O68", "method": "Quenched from the melt with the learned potential PET-MAD, which also gave the vibrations, and relaxed with its cell in r²SCAN (our DFT code). The gap with vibrations is from one snapshot, so its difference from the gap at rest is noisy. A gap is at Γ. It passes over one filled level for every 20 anions, and up to as many empty ones that are spread over fewer than ten atoms. The optical permittivity is from r²SCAN in VASP.", "check_against_measurements": {"summary": "This method failed its check, against internal photoemission from one group on 12 channels and photoemission from seven groups on silicon. Between channels, a change in the insulator's conduction edge over the channel's valence edge was 0.68 eV off (root mean square), where 0.5 was allowed and predicting no change gives 0.70. A change of insulator was 0.69 eV off for electrons, against 0.64, and 0.87 for holes, against 0.92. Without silica, both were about twice as far off as predicting no change. Against internal photoemission, the conduction edges of insulators other than silica lay 0.5 eV too low on silicon, on average, and 0.5 eV too high on germanium. Barriers for holes were 0.7 eV too high on average, and Al₂O₃'s and HfO₂'s on silicon 0.9 to 2.3 eV too high. Nine of the alloy channels weren't compared, SiGe among them. The channel's gap, which the barrier for electrons subtracts, is unchecked, as are the density, the permittivity and the bonds.", "properties": {}}, "caveats": ["By our own rule, a cell is partly crystallised if its cations' strongest Bragg peak is over half a perfect crystal's. Glassy ones have 0.15 to 0.4 of it, and some lie between.", "The hybrid's gaps of these glasses can miss those of real films by about 2 eV either way. Silica's is 9.9 eV against a measured 8.9 (Afanas'ev and Stesmans, 2000)."], "quench_ps": 13.8, "partly_crystallised": false, "density_g_cm3": 6.528, "optical_permittivity_zz": 3.463, "gap_ev": {"r2scan": 3.507, "hse06": 4.605, "dielectric_dependent_pbe0": 5.729, "dielectric_dependent_pbe0_with_vibrations": 5.328}, "cations": {"Ga": {"anions_around": 4.5, "median_bond_angstrom": 1.883}, "Hf": {"anions_around": 6.25, "median_bond_angstrom": 2.1}}, "largest_force_left_ev_angstrom": 0.043, "structure_from_learned_potential": {"lattice_angstrom": [[11.283, 0.0, 0.0], [0.0, 11.283, 0.0], [0.0, 0.0, 11.283]], "sites_fractional": [["Ga", 0.7461, 0.5636, 0.0181], ["O", 0.2752, 0.7141, 0.2801], ["O", 0.686, 0.5991, 0.1613], ["Ga", 0.3495, 0.8107, 0.8916], ["Hf", 0.7614, 0.7992, 0.9176], ["O", 0.5224, 0.09, 0.458], ["O", 0.5452, 0.1458, 0.8842], ["Hf", 0.0358, 0.7137, 0.9311], ["O", 0.8158, 0.7667, 0.5321], ["O", 0.7098, 0.976, 0.9081], ["O", 0.2499, 0.2323, 0.4458], ["O", 0.0802, 0.5404, 0.8966], ["O", 0.3079, 0.3872, 0.8784], ["O", 0.028, 0.2771, 0.8489], ["Hf", 0.6718, 0.0888, 0.7643], ["Ga", 0.4031, 0.078, 0.8257], ["Hf", 0.3177, 0.1959, 0.2837], ["O", 0.8734, 0.5003, 0.4248], ["Ga", 0.0805, 0.6963, 0.5591], ["Ga", 0.8003, 0.3468, 0.3808], ["O", 0.7968, 0.451, 0.655], ["Ga", 0.9635, 0.6145, 0.3095], ["Ga", 0.3256, 0.633, 0.6102], ["Hf", 0.264, 0.4252, 0.463], ["O", 0.1038, 0.0855, 0.6927], ["O", 0.1019, 0.7611, 0.0783], ["O", 0.8571, 0.0515, 0.7289], ["Hf", 0.1906, 0.9261, 0.6743], ["O", 0.6594, 0.6357, 0.3864], ["O", 0.249, 0.7728, 0.6041], ["O", 0.0388, 0.8358, 0.6438], ["O", 0.3071, 0.5709, 0.0529], ["Ga", 0.4031, 0.9752, 0.4539], ["Ga", 0.6746, 0.0271, 0.4468], ["O", 0.8639, 0.7423, 0.2697], ["Hf", 0.5674, 0.8369, 0.6546], ["O", 0.3722, 0.2947, 0.1226], ["O", 0.0837, 0.4165, 0.4195], ["O", 0.4755, 0.8401, 0.5039], ["Hf", 0.7565, 0.5933, 0.5444], ["Ga", 0.9366, 0.1904, 0.7513], ["O", 0.3337, 0.1359, 0.9714], ["Ga", 0.9046, 0.1466, 0.4704], ["Ga", 0.2478, 0.714, 0.1253], ["Hf", 0.2215, 0.1934, 0.6181], ["Hf", 0.6851, 0.7609, 0.2501], ["O", 0.2203, 0.7123, 0.8667], ["Ga", 0.4258, 0.9187, 0.1771], ["O", 0.2921, 0.9469, 0.8197], ["O", 0.25, 0.4128, 0.282], ["Hf", 0.0018, 0.4334, 0.5744], ["Ga", 0.6725, 0.0041, 0.0654], ["Ga", 0.5465, 0.5997, 0.7867], ["O", 0.8136, 0.4271, 0.9717], ["Ga", 0.253, 0.5449, 0.8922], ["O", 0.6181, 0.232, 0.6575], ["O", 0.7623, 0.1167, 0.126], ["O", 0.4751, 0.7605, 0.7997], ["O", 0.0107, 0.5139, 0.1988], ["O", 0.3864, 0.5782, 0.4685], ["O", 0.9288, 0.8358, 0.8471], ["O", 0.3538, 0.0119, 0.2966], ["O", 0.6549, 0.6433, 0.9069], ["O", 0.4084, 0.362, 0.5775], ["O", 0.7799, 0.2367, 0.8244], ["O", 0.6045, 0.6444, 0.637], ["O", 0.2821, 0.0193, 0.5555], ["O", 0.5617, 0.431, 0.7908], ["O", 0.472, 0.5372, 0.2481], ["O", 0.9219, 0.9852, 0.4869], ["Hf", 0.0667, 0.3437, 0.2421], ["O", 0.6935, 0.9701, 0.6014], ["O", 0.728, 0.3767, 0.2386], ["Hf", 0.9963, 0.3941, 0.9695], ["Hf", 0.8683, 0.8877, 0.6652], ["O", 0.6941, 0.8415, 0.0877], ["O", 0.9422, 0.2994, 0.1124], ["O", 0.0307, 0.7326, 0.4084], ["O", 0.9414, 0.2523, 0.5947], ["O", 0.1602, 0.1932, 0.2195], ["O", 0.5175, 0.0408, 0.1117], ["O", 0.657, 0.4127, 0.4508], ["O", 0.8721, 0.6712, 0.9937], ["O", 0.5953, 0.3133, 0.0474], ["O", 0.5054, 0.801, 0.2625], ["O", 0.1784, 0.5601, 0.5646], ["Ga", 0.4891, 0.195, 0.0327], ["Ga", 0.7004, 0.3542, 0.7416], ["O", 0.9351, 0.2544, 0.3498], ["O", 0.3725, 0.5552, 0.7486], ["O", 0.1601, 0.3555, 0.629], ["O", 0.7304, 0.9144, 0.3456], ["Ga", 0.41, 0.3719, 0.7453], ["O", 0.3545, 0.8307, 0.0559], ["Ga", 0.8899, 0.8429, 0.4006], ["Ga", 0.2583, 0.2761, 0.9922], ["Hf", 0.5471, 0.2751, 0.4919], ["Ga", 0.3566, 0.457, 0.1656], ["O", 0.4529, 0.2982, 0.347], ["O", 0.9572, 0.5996, 0.6206], ["O", 0.3538, 0.2043, 0.7323], ["O", 0.7392, 0.1812, 0.4431], ["Ga", 0.4185, 0.6738, 0.3375], ["O", 0.5114, 0.9888, 0.7302], ["O", 0.1488, 0.3691, 0.061], ["Hf", 0.76, 0.2842, 0.0894], ["Ga", 0.6259, 0.4993, 0.2897], ["O", 0.7271, 0.8068, 0.7449]]}, "structure_after_r2scan": {"lattice_angstrom": [[11.295, 0.198, 0.18], [0.198, 11.006, -0.023], [0.18, -0.023, 11.499]], "sites_fractional": [["Ga", 0.7493, 0.5547, 0.0179], ["O", 0.2701, 0.718, 0.2746], ["O", 0.6927, 0.5905, 0.1615], ["Ga", 0.3451, 0.8202, 0.8977], ["Hf", 0.751, 0.7879, 0.9038], ["O", 0.5174, 0.1119, 0.4492], ["O", 0.5378, 0.1646, 0.8715], ["Hf", 0.0317, 0.7153, 0.9313], ["O", 0.8091, 0.7477, 0.5296], ["O", 0.6954, 0.9704, 0.9], ["O", 0.2493, 0.2408, 0.4488], ["O", 0.0835, 0.5383, 0.9049], ["O", 0.3077, 0.3878, 0.8864], ["O", 0.0235, 0.2643, 0.8624], ["Hf", 0.6716, 0.089, 0.7595], ["Ga", 0.3965, 0.089, 0.8236], ["Hf", 0.323, 0.2099, 0.2864], ["O", 0.859, 0.499, 0.4249], ["Ga", 0.0762, 0.6746, 0.5593], ["Ga", 0.7896, 0.3328, 0.3869], ["O", 0.7818, 0.451, 0.6382], ["Ga", 0.9666, 0.5993, 0.3202], ["Ga", 0.3697, 0.6366, 0.6049], ["Hf", 0.2654, 0.4394, 0.4608], ["O", 0.1078, 0.0757, 0.6984], ["O", 0.089, 0.7707, 0.0758], ["O", 0.8596, 0.0362, 0.7315], ["Hf", 0.2085, 0.9144, 0.6745], ["O", 0.6414, 0.6348, 0.3746], ["O", 0.3557, 0.8013, 0.6356], ["O", 0.0617, 0.8213, 0.6422], ["O", 0.2981, 0.5806, 0.0502], ["Ga", 0.4054, 0.9886, 0.4485], ["Ga", 0.6592, 0.0149, 0.454], ["O", 0.8633, 0.729, 0.2743], ["Hf", 0.5514, 0.8419, 0.657], ["O", 0.3786, 0.2973, 0.1228], ["O", 0.0824, 0.4586, 0.4177], ["O", 0.5224, 0.8799, 0.4866], ["Hf", 0.7207, 0.5886, 0.5283], ["Ga", 0.943, 0.1732, 0.7607], ["O", 0.3385, 0.132, 0.9753], ["Ga", 0.9029, 0.1334, 0.4834], ["Ga", 0.2342, 0.728, 0.1255], ["Hf", 0.2072, 0.1975, 0.6166], ["Hf", 0.6899, 0.7607, 0.2437], ["O", 0.2147, 0.7257, 0.8658], ["Ga", 0.4249, 0.9248, 0.1711], ["O", 0.2881, 0.9574, 0.8227], ["O", 0.2451, 0.4168, 0.2792], ["Hf", 0.9767, 0.4193, 0.5605], ["Ga", 0.6775, 0.9973, 0.0584], ["Ga", 0.5377, 0.6017, 0.7993], ["O", 0.8215, 0.4119, 0.9782], ["Ga", 0.2531, 0.553, 0.8917], ["O", 0.614, 0.2347, 0.6504], ["O", 0.7808, 0.0991, 0.1096], ["O", 0.4879, 0.769, 0.8305], ["O", 0.0064, 0.5113, 0.1932], ["O", 0.4024, 0.5833, 0.4509], ["O", 0.9185, 0.8214, 0.833], ["O", 0.3606, 0.0214, 0.2949], ["O", 0.6603, 0.6254, 0.903], ["O", 0.4004, 0.3841, 0.5876], ["O", 0.7788, 0.2334, 0.8115], ["O", 0.5673, 0.6415, 0.6343], ["O", 0.2783, 0.0203, 0.5491], ["O", 0.5579, 0.4295, 0.7928], ["O", 0.4711, 0.5383, 0.2249], ["O", 0.9256, 0.9677, 0.4938], ["Hf", 0.067, 0.3456, 0.25], ["O", 0.6958, 0.9714, 0.6062], ["O", 0.7217, 0.3582, 0.2472], ["Hf", 0.0028, 0.3891, 0.9803], ["Hf", 0.87, 0.8717, 0.6609], ["O", 0.6985, 0.832, 0.0809], ["O", 0.9476, 0.2921, 0.1267], ["O", 0.0258, 0.7212, 0.4154], ["O", 0.9459, 0.2337, 0.6067], ["O", 0.1675, 0.1924, 0.2299], ["O", 0.5236, 0.0423, 0.1068], ["O", 0.6471, 0.4165, 0.4507], ["O", 0.8689, 0.6643, 0.9864], ["O", 0.6071, 0.3052, 0.0523], ["O", 0.5059, 0.8034, 0.2519], ["O", 0.2171, 0.592, 0.5678], ["Ga", 0.4959, 0.1962, 0.0267], ["Ga", 0.6959, 0.3532, 0.7346], ["O", 0.9463, 0.2658, 0.3821], ["O", 0.3722, 0.5612, 0.759], ["O", 0.1458, 0.3673, 0.6126], ["O", 0.7341, 0.9121, 0.3457], ["Ga", 0.406, 0.3752, 0.7515], ["O", 0.3415, 0.8445, 0.0593], ["Ga", 0.8848, 0.8324, 0.4011], ["Ga", 0.2633, 0.2753, 0.9996], ["Hf", 0.5322, 0.2892, 0.4994], ["Ga", 0.3466, 0.4647, 0.1594], ["O", 0.4361, 0.3307, 0.3624], ["O", 0.9761, 0.5756, 0.637], ["O", 0.339, 0.2116, 0.7258], ["O", 0.7461, 0.1701, 0.4432], ["Ga", 0.4179, 0.6745, 0.3179], ["O", 0.5058, 0.9999, 0.7275], ["O", 0.1509, 0.3666, 0.0712], ["Hf", 0.7695, 0.2733, 0.0961], ["Ga", 0.6178, 0.4926, 0.2788], ["O", 0.7169, 0.7955, 0.7347]]}, "run_times": ["r²SCAN and HSE06 on the channel's crystal in our DFT code (8 atoms): 26 s on 16 vCPUs (Intel Xeon).", "melt, quench and vibrations of the glass with PET-MAD, 6 runs (108 atoms): 5,828 to 6,264 s each on 4 vCPUs (AMD EPYC).", "r²SCAN relaxation of the glass in our DFT code, 6 runs (108 atoms): 236 to 1,474 s each on 16 vCPUs (AMD EPYC, Intel Xeon).", "levels of the glass in our DFT code, once with HSE06 and twice with dielectric-dependent PBE0, 6 runs (108 atoms): 441 to 980 s each on 16 vCPUs (AMD EPYC, Intel Xeon).", "melt and quench of the insulator on the channel with PET-MAD, 10 runs (231 atoms): 1,062 to 1,667 s each on 16 vCPUs (AMD EPYC).", "r²SCAN relaxation of the stack in our DFT code, 10 runs (231 atoms): 153 to 307 s each on 16 vCPUs (AMD EPYC, Intel Xeon)."]}